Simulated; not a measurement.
{"formula": "Mn3Sn", "space_group": "P6_3/mmc", "property": "core-level shift in X-ray photoemission", "of": {"line": "Sn 3d", "reference": "white tin, in space group 141"}, "method": {"name": "r²SCAN without spin–orbit coupling, with a core electron lifted to the Fermi level on one atom in a supercell of 64 atoms, and the valence electrons relaxed (ΔSCF). Our own script subtracts the reference crystal's result", "program": "VASP 6.6.1", "known_error": "Our only tests on magnets were ten lines of Fe, Co, Ni, NiO, Co₃Sn₂S₂, CuBi₂O₄ and VN (to which r²SCAN gives moments), of which divalent Cu's lay 1.5 eV below the measured one, and the others from 0.7 below to 0.4 above, while in ionic oxides without moments most lines were about 1 eV too high."}, "notes": ["A positive shift is a higher binding energy than the reference's. The initial-state part is from the level's depth in the ground state, and the screening part is positive where the hole is screened less well than in the reference. Satellites, vibrations and surfaces are left out.", "The level's depth is from the crystal's own cell, and the screening part from two runs of the supercell with the same settings, with the hole and without. There the hole's atom is a species of its own, and the others may have softer PAW files.", "The reference was calculated at its measured structure.", "The remaining notes are on the crystal's structure and ground state.", "A real form can lie above another if it is made at high pressure or temperature. DFT can also misrank two forms, as r²SCAN puts rutile above anatase, and hcp Co above bcc.", "r²SCAN can give a metal moments that are too large, or that the real one lacks, and can choose the wrong order.", "r²SCAN's large moments on Mn made several metals' volumes over 5% too large in our tests."], "caution": "The crystal's structure or ground state is in some doubt; see the notes after the results.", "structure": {"cell": {"a": 5.744, "c": 4.621}, "sites": [["Mn", "6h", 0.8381, 0.6762, 0.25], ["Sn", "2c", "1/3", "2/3", 0.25]], "relaxed_in": "r²SCAN", "starting_structure": "a measured one from the Crystallography Open Database"}, "values": {"binding_energy_from_the_fermi_level_eV": 484.9, "binding_energy_shift_eV": 0.0, "initial_state_part_eV": -0.16, "screening_part_eV": 0.17, "counted_from": "the Fermi level", "reference_counted_from": "the Fermi level"}, "ground_state": {"method": "r²SCAN", "program": "our DFT code", "energy_above_hull_meV_per_atom": 17, "magnetic_order": "antiferromagnetic"}, "notes_on_the_results": {"notes": ["The spins were started in the crystal's antiferromagnetic order. The reference, white tin, is calculated with no moments allowed, so any shift includes what the moments themselves do.", "The remaining notes are on the crystal's structure and ground state.", "The crystal lies 17 meV per atom above another structure of this formula, one built by analogy with a form of Ni₃Sn, in space group Pm-3m.", "A non-collinear magnetic order, of which none was calculated, is likely to be lower.", "In its magnetic order, a distortion strains the crystal by up to 0.4% and shifts atoms by up to 0.04 Å, which is averaged out in the structure that is given."]}, "run_times": {"this_property": ["VASP, r²SCAN ground state with its core levels, 2 runs: 51 s (2 atoms, 4,320 k-points) and 30 min (16 atoms, 336 k-points, spin-polarised) on 16 vCPUs.", "VASP, r²SCAN ΔSCF core-level binding energy from a ground state and a core-hole run, 2 runs (3×3×3 k-mesh): 2.8 min (32 atoms) and 49 min (64 atoms, spin-polarised) on 16 vCPUs (AMD EPYC).", "Together these used 22 vCPU-hours.", "Its runs, timed or not, include those on its reference."]}}